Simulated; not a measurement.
{"formula": "CaMo2O7", "space_group": "P2_1", "property": "spin–orbit splittings at the band edges", "method": {"name": "r²SCAN with spin–orbit coupling", "program": "dft", "known_error": "In our tests on 11 semiconductors with no atom heavier than tellurium, r²SCAN's split-off energies were typically 5% under the measured ones (in Carrier and Wei, arXiv:cond-mat/0403409), while its gaps are usually too narrow, and its spin splittings have had only one test against measurement (Sakano et al., arXiv:1205.3005)."}, "notes": ["The bands, and so the gap, were made self-consistent with spin–orbit coupling, with no atom moved.", "Coordinates of k are in the reciprocal axes of the conventional cell.", "The remaining notes are on the crystal's structure and ground state.", "In a wide-gap oxide of Ti, V, Nb, Ta, Mo or W, the gap in r²SCAN is typically 0 to 15% below the measured edge of absorption, by our tests."], "structure": {"cell": {"a": 6.99, "b": 7.333, "c": 7.359, "beta": 100.93}, "sites": [["Ca", "2a", 0.1264, 0, 0.0391], ["Mo", "2a", 0.2429, 0.1082, 0.5648], ["Mo", "2a", 0.3541, 0.5095, 0.0878], ["O", "2a", 0.1019, 0.0457, 0.7267], ["O", "2a", 0.1699, 0.9959, 0.3533], ["O", "2a", 0.1865, 0.6843, 0.012], ["O", "2a", 0.2056, 0.3163, 0.0663], ["O", "2a", 0.2274, 0.3369, 0.5315], ["O", "2a", 0.4765, 0.9905, 0.0546], ["O", "2a", 0.4925, 0.548, 0.3247]], "relaxed_in": "r²SCAN", "starting_structure": "a calculated one from the Alexandria database"}, "values": {"r²SCAN_gap_without_the_coupling_eV": 4.0, "r²SCAN_gap_with_the_coupling_eV": 3.98, "valence_top_at": "near k = (0.42, 0, −0.17)", "conduction_bottom_at": "near k = (0.04, 0, 0.25)", "valence_spin_splitting_meV": 2, "valence_spin_splitting_coefficient_α_eV_Å": "under 0.05", "conduction_spin_splitting_meV": 20}, "ground_state": {"method": "r²SCAN", "program": "dft", "energy_above_hull_meV_per_atom": 98, "magnetic_order": "none"}, "notes_on_the_results": {"notes": ["Without the coupling, neither edge is a threefold level that lies clear of the other bands, so no split-off energy is given.", "Spins at the valence edge: the band's two branches lie 2.3 meV apart. The edge lies 0.176 Å⁻¹ from the zone-boundary point k = (0.5, 0, 0), where time reversal makes them meet, and 1.0 meV higher than the band there. Near that point they have no splitting that is linear in k, or one with a coefficient under 0.05 eV Å.", "Spins at the conduction edge: the band's two branches lie 20 meV apart, with their spins roughly along [1 0 1]. The edge is a valley away from the k-points at which time reversal makes them meet, so it has no linear coefficient. Of such points the band comes nearest to the edge at the zone-boundary point k = (0, 0, 0.5), 16 meV higher, near which its branches part by 2αk, with α of 0.07 eV Å roughly along [0 0 1] and next to nothing across it."]}, "run_times": {"this_property": ["r²SCAN+SOC single point with band energies (20 atoms, 24 k-points, with a search for the band edges over many further k-points): 63 s on 16 vCPUs (AMD EPYC)."]}}